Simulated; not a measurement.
{"formula": "Ca2MgSb2", "space_group": "P2_1/c", "property": "orbital make-up of the electronic states", "method": {"name": "r²SCAN+rVV10, with Löwdin's projections of the states", "program": "our DFT code", "known_error": "In our tests on 61 crystals, our DFT code and VASP agreed within 0.05 eV on a centre and 1 point on a share nine times in ten, but another choice of orbitals often changes a share by 10 to 60% of itself, and typically moves a centre by 0.1 eV, or by 0.3 for an early metal's d and 0.7 for a metal's p."}, "notes": ["Our DFT code projects the states on free atoms' orbitals, made orthogonal by Löwdin's method, and our own script averages over energy, so counts and shares are approximate.", "A shell's centre is the mean energy of the middle 80% of its filled states, over all its element's atoms, and its marks are the means around their 10% and 90% points. Its count includes its share of the bonds, so a formally empty shell has one too.", "Energies are from the valence-band top, and states are counted down to −17 eV. A shell may have gaps between its marks, so its centre is a mean and needn't be a level. Weight in a distant band can pull a mark far out, and the centre too.", "The shares of the highest filled and the lowest empty state are means over any states that are degenerate with them. Those within 0.3 eV can differ, since a flatter band nearby can outweigh that state.", "The rest of the states lies in shells that aren't named, such as most elements' outer s, or in no orbital, as between the atoms. Most metals' empty p shells aren't projected on, so their neighbours' counts and shares take in part of that weight.", "The empty d shell of Ca is projected on for the shares, and not for the counts.", "The d shell of Ca is wide enough to take in part of the neighbours' states, so its weight in the filled states can be too high.", "These states are calculated without spin–orbit coupling, which would split Sb 5p.", "The remaining notes are on the crystal's structure and ground state.", "Without spin–orbit coupling, a narrow gap in r²SCAN+rVV10 of a compound of Sb, Te, Hg or Tl can be too wide as well as too narrow.", "With spin–orbit coupling a gap in r²SCAN+rVV10 is usually too narrow, so it needn't be nearer the real one than the gap without."], "values": {"filled_shells": {"Sb 5s": {"electrons_per_atom": 1.8, "centre_eV": -8.8, "lower_mark_eV": -9.4, "upper_mark_eV": -7.2}, "Sb 5p": {"electrons_per_atom": 4.9, "centre_eV": -1.83, "lower_mark_eV": -3.5, "upper_mark_eV": -0.8}}, "shares_within_0.3_eV_of_the_valence_band_top_percent": {"Sb 5p": 85, "Ca 3d": 12, "the rest": 3}, "shares_within_0.3_eV_of_the_conduction_band_bottom_percent": {"Ca 3d": 66, "Sb 5p": 6, "Sb 5s": 1, "the rest": 27}, "shares_of_the_highest_filled_state_percent": {"Sb 5p": 89, "Ca 3d": 9, "the rest": 2}, "shares_of_the_lowest_empty_state_percent": {"Ca 3d": 64, "Sb 5p": 8, "Sb 5s": 1, "the rest": 27}}, "structure": {"cell": {"a": 9.492, "b": 8.151, "c": 7.705, "beta": 92.82}, "sites": [["Ca", "4e", 0.0881, 0.2507, 0.0111], ["Ca", "4e", 0.3395, 0.7037, 0.4881], ["Mg", "4e", 0.377, 0.087, 0.3411], ["Sb", "4e", 0.1255, 0.5681, 0.7519], ["Sb", "4e", 0.3781, 0.0905, 0.723]], "relaxed_in": "r²SCAN+rVV10", "starting_structure": "a calculated one from the Alexandria database"}, "ground_state": {"method": "r²SCAN+rVV10", "program": "our DFT code", "energy_above_hull_meV_per_atom": 27, "magnetic_order": "none"}, "notes_on_the_results": {"notes": ["The remaining notes are on the crystal's structure and ground state.", "The crystal lies 27 meV per atom above another structure of this formula, one from OQMD in space group Cmc2_1."]}, "run_times": {"this_property": ["Our DFT code, r²SCAN+rVV10 single point with density of states, 2 runs (20 atoms, 36 k-points, 336-point k-mesh for the density of states): 59 to 64 s each on 16 vCPUs (AMD EPYC).", "Of these, the runs added for the analysis of the shells (methods run: r²SCAN+rVV10) used 16 vCPU-minutes.", "Of these, the runs added for the analysis of the band edges (methods run: r²SCAN+rVV10) used 17 vCPU-minutes.", "A calculation may also rest on runs that weren't added for it."]}}